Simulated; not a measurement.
{"what": "Modifying a surface, as before an etch: added HF, on diamond(100)-(2×1), with one H on each dimer atom", "coverage": "6 HF molecules in the cell, which is 5.9 per nm², or 3/8 for each (1×1) cell of the unreconstructed face", "series": "The coverage changes, through 1, 2, 3, 4 and 6 in the cell.", "method": "Plane-wave PAW DFT in our DFT code, with a smooth cutoff centred on 570 eV, a Γ-centred 3×3 mesh, a dipole correction, and Gaussian smearing of 0.02 eV, extrapolated to zero. Slabs and gases were relaxed in r²SCAN+rVV10. RPBE, rev-vdW-DF2 and HSE06 are single points on the r²SCAN+rVV10 structures and lattice, and of those only rev-vdW-DF2 has dispersion. The cell keeps the untreated lattice, so a modified layer can be strained. Energies have no zero-point, thermal or spin–orbit terms, and none is a barrier. Each slab's energy had a search for lower electronic states, spin-polarised ones included (a lighter one in HSE06). Each gas is the lowest of a few shapes, in each functional's own lowest spin, which needn't be the measured ground state.", "starting_surface": "C₁₂₈H₃₂, over 101.2 Å². The slab was cut from the bulk crystal, with 8 atomic layers and a back of H-ended dimers. The lowest 3 layers and their H are held.", "search": "Basin hopping with short anneals, on the learned potentials PET-MAD-XS and PET-MAD-S (1.6), which have no spin, tried 12,900 structures, with the added atoms on the surface, in its bonds and beneath it. From the lowest, 200 more were tried on another learned potential. The lowest structures at a neighbouring coverage (after a further search), with other added elements and at a lower coverage (with whole molecules added) were also tried here, first on a learned potential. The structure shown was missed by this coverage's own search, and made by adding whole molecules to a lower coverage's lowest. The surface's own atoms could move, but none was added or lost. A structure didn't count if a molecule had come off (but for a hydride that hydrogen bonds hold), if two like added atoms had bonded, if one lay among the held atoms, or if it stood over 6 Å above the starting top. DFT calculated 26 of them and relaxed 25, with PET-MAD-S choosing the optimiser's steps. The lowest in this cell needn't be the real surface's form, nor one that it can reach.", "known_errors": "This kind's check against measurements passed for structures, and missed for energies and levels. In r²SCAN+rVV10, 25 bond lengths of adatoms on metals, Si and Ge were off by a mean 1.3% (0.03 Å), and the commonest site was right in all 30 layers, though for I on Ni(100) the lowest structure was a rebuilt one, and not the measured overlayer. It overbound H, O, Cl and I on metals by a mean 12% of the bond to the free atom (0.41 eV in 14 cases, against a mark of 8%), and by 28% in the four with a halogen. On those 14, rev-vdW-DF2 erred by 12% and RPBE by 5%. They take the lowest calculated coverage, which can be below the measured one. In r²SCAN+rVV10, eight changes of a work function, ionisation energy or electron affinity were off by a mean 38% (0.51 eV, against a mark of 25%), and 11 of 12 measured signs were right. The largest error was 87% (2.6 eV), for O on diamond, where the search found a rebuilt layer that the real surface needn't have. No binding energy was checked on a semiconductor. Against nine measured enthalpies of reactions among main-group gases, the bare electronic energies were off by a mean 2% (0.16 eV) in r²SCAN+rVV10, 8% in RPBE, 5% in rev-vdW-DF2 and 2% in HSE06. Against four of tungsten's fluorides, which also lack spin–orbit coupling, r²SCAN+rVV10 overbound by a mean 7% (0.9 eV). Removal energies haven't been checked against measurements, and aren't etch rates. They can jump by several eV between coverages, with how well the hole heals. Of about 1,600 whose remaining atoms another calculation also reached, a fifth were over 10% lower with the rest in its lowest known form. RPBE's removal energies can be far below the others'. In one test each on Si, TiN and HfO₂, relaxing the slabs in RPBE at its own volume raised them by 1, 5 and 19% (up to 0.65 eV), which closed under a fifth of that difference. A second search, twice as hard and from another seed, ended over 0.05 eV a cell above or below the first in 3 of 78 plain overlayers, and in 33 of 76 rebuilt layers. Those 33 differed by a median 3% of the mean reaction energy (0.04 eV), and four by over 10%. On the same structures and one k-point, VASP differed from our DFT code by a mean 0.7% in both 173 reaction energies (0.01 eV) and 100 removal energies (0.03 eV). Lower structures can still have been missed. A rebuilt layer's shift of levels depends on the structure that its search ended in, which all the methods share. In 76 such layers a second search moved it by a mean 22% (0.24 eV) in r²SCAN+rVV10, and by up to 2 eV, with a change of sign. It moved 78 plain overlayers' shifts by a mean 4%, and seven of those by 0.05 to 0.5 eV.", "lowest_structure_in_r²SCAN+rVV10": "Back bonds broken in the cell: 1. Added atoms that lie beneath a neighbour, other than H on N, O or a halogen: 0. Still whole: 5 of the 6 HF. A whole HF that only dispersion holds didn't count, and might be lower.", "reaction_energies_eV (negative is downhill)": [{"reaction": "HF(g) → HF(surface, split or whole)", "mean_from_the_starting_surface": {"r²SCAN+rVV10": -0.2, "RPBE": 0.13, "rev-vdW-DF2": -0.13, "HSE06": -0.03}, "methods_on_its_sign": "they disagree, though the two with dispersion agree", "mean_from_4_to_6_in_the_cell": {"r²SCAN+rVV10": -0.4, "RPBE": -0.15, "rev-vdW-DF2": -0.35, "HSE06": -0.26}}], "taking_off_an_atom": {"about": "The energy to take one atom of the surface into the gas, alone or with ligands from within 5 Å. PET-MAD-S ranked up to 12 unlike atoms that have enough within that reach, mostly with only their own and the nearest others, and DFT relaxed what the easiest of those left behind. That had no further search, so each value is an upper bound on its reaction's energy in this cell. A lone atom was taken from a modified site. Bonds and moves are net changes, since a like atom can drop into the hole. Only these products were tried.", "from_this_surface": [{"leaves_as": "CH₂(g)", "its_unpaired_electrons_in_r²SCAN+rVV10": 2, "energy_eV": {"r²SCAN+rVV10": 5.98, "RPBE": 5.05, "rev-vdW-DF2": 6.0, "HSE06": 6.18}, "methods_on_the_sign": "they agree", "bonds_cut": {"C–C": 2}, "its_ligands": "It had 2 of its 2 ligands already.", "atoms_tried": 12, "largest_move_of_the_rest_Å": 0.61}], "from_the_starting_surface": [{"leaves_as": "CH(g)", "its_unpaired_electrons_in_r²SCAN+rVV10": 1, "energy_eV": {"r²SCAN+rVV10": 10.74, "RPBE": 10.02, "rev-vdW-DF2": 10.79, "HSE06": 11.13}, "methods_on_the_sign": "they agree", "bonds_cut": {"C–C": 3}, "its_ligands": "It had 1 of its 1 ligand already.", "atoms_tried": 3, "largest_move_of_the_rest_Å": 0.38}], "gave_no_value": ["CF₂", "CF₄"]}, "the_modified_layer": {"about": "All in r²SCAN+rVV10, as means over each group. For the surface's own atoms, two numbers are the values before and after the modification. Bonds are judged by distance. A back bond joins two of the starting surface's atoms, other than H and terminal groups, and counts as broken once it's 25% longer or another atom has gone into it. ICOHP (more negative for a stronger covalent bond, and not a bond energy) and the bond order ICOBI come from our DFT code's own, still provisional projection, and compare only between bonds of the same elements. Bader's charges are left out where their basins are in doubt. Löwdin's depend on the projection, and show only trends. The starting surface already has atoms like the added ones, so which count as added, here and in the structure, goes only by matching their places, and differs from the net change. That also counts any contact that has only slipped across our limit for a bond, with hardly a move.", "added_atoms": [{"atoms": "5 F, bonded to 1 H", "height_over_those_Å": 0.07, "Bader_charge_e": -0.77, "Löwdin_charge_e": -0.45, "F–H": {"length_Å": 0.956, "ICOHP_eV": -9.03, "ICOBI": 0.63}}, {"atoms": "1 F, bonded to 1 C", "height_over_those_Å": 1.34, "Bader_charge_e": -0.67, "Löwdin_charge_e": -0.29, "F–C": {"length_Å": 1.467, "ICOHP_eV": -9.21, "ICOBI": 0.73}}, {"atoms": "4 H, bonded to 1 F", "height_over_those_Å": 0.1, "Bader_charge_e": 0.75, "Löwdin_charge_e": 0.49, "H–F": {"length_Å": 0.95, "ICOHP_eV": -9.13, "ICOBI": 0.64}}, {"atoms": "2 H, bonded to 1 C", "height_over_those_Å": 0.43, "Bader_charge_e": 0.01, "Löwdin_charge_e": 0.18, "H–C": {"length_Å": 1.072, "ICOHP_eV": -9.3, "ICOBI": 0.9}}], "net_change_in_the_count_of_H_atoms, by_their_bonds_to_atoms_other_than_H": {"H on C": 1, "H on F": 5}, "lowest_and_highest_added_atom_over_the_starting_top_Å": [-0.52, 2.36], "mean_distance_to_the_nearest_like_added_atom_Å": {"H": 2.38, "F": 2.5}, "the_surface's_atoms": [{"atoms": "1 C, bonded to 1 F of the added atoms", "rise_Å": -0.05, "Bader_charge_e": [0.01, 0.38], "change_of_Löwdin_charge_e": 0.44, "back_bonds_an_atom": {"before": 3.0, "kept": 3.0}, "kept_back_bonds": {"to": "C", "length_Å": [1.566, 1.549], "ICOHP_eV": [-10.07, -10.64], "ICOBI": [0.962, 0.961]}}, {"atoms": "2 C, bonded to 1 H of the added atoms", "rise_Å": 0.08, "Bader_charge_e": [0.01, 0.03], "change_of_Löwdin_charge_e": -0.15, "back_bonds_an_atom": {"before": 3.0, "kept": 2.0, "broken": 1.0}, "kept_back_bonds": {"to": "C", "length_Å": [1.538, 1.53], "ICOHP_eV": [-10.65, -10.71], "ICOBI": [0.972, 0.98]}}], "broken_back_bonds_in_the_cell": 1, "held_by_hydrogen_bonds_alone": {"HF": 5}}, "levels_eV": {"about": "The edges are the highest filled and lowest empty levels on the mesh, from the vacuum over the top face. The whole slab's are often states of its untreated back, so the upper half's take only levels with a third or more of their weight above about the starting slab's middle, and can jump by 1 eV or more as a level crosses that share. They are a thin slab's, which may be surface states, and aren't the bulk's ionisation energy or electron affinity.", "edges": {"r²SCAN+rVV10": {"before": {"whole_slab": [-4.39, -0.44], "upper_half": [-4.39, -0.44]}, "after": {"whole_slab": [-5.12, -1.17], "upper_half": [-5.12, -0.99]}}, "HSE06": {"before": {"whole_slab": [-4.87, -0.55], "upper_half": [-4.87, -0.55]}, "after": {"whole_slab": [-5.63, -1.31], "upper_half": [-5.63, -1.0]}}}, "rise_of_the_vacuum_level_over_the_held_atoms'_potential": {"r²SCAN+rVV10": 0.73, "RPBE": 0.72, "rev-vdW-DF2": 0.7, "HSE06": 0.76}}, "other_structures": {"others_that_r²SCAN+rVV10_relaxed_to_within_0.01_to_0.2_eV_a_cell": 0, "some_with_other_sites_or_bonds (which needn't be the next lowest)": [{"r²SCAN+rVV10_energy_above_this_one_eV_a_cell": 1.05, "added_atoms": "4 F bonded to 1 H; 4 H bonded to 1 F; 2 F bonded to 1 C; 2 H bonded to 1 C. Broken bonds of the surface's own: 2."}, {"r²SCAN+rVV10_energy_above_this_one_eV_a_cell": 1.07, "added_atoms": "4 F bonded to 1 H; 3 H bonded to 1 C; 3 H bonded to 1 F; 2 F bonded to 1 C. Broken bonds of the surface's own: 2."}]}, "structure": {"about": "Relaxed in r²SCAN+rVV10, in Cartesian Å, and without its 80 deepest atoms.", "cell": [[10.062, 0.0, 0.0], [0.0, 10.062, 0.0], [0.0, 0.0, 28.0]], "added": ["F 9.30 7.52 12.49", "H 0.22 7.47 12.39", "H 8.81 9.03 12.37", "F 1.62 7.42 12.26", "F 8.54 9.93 12.26", "H 8.78 5.86 12.25", "H 6.90 0.02 12.13", "F 8.74 4.97 12.00", "F 5.98 0.06 11.98", "F 2.53 6.19 10.39", "H 7.54 9.91 9.63", "H 7.55 5.24 9.61"], "others": ["H 1.98 6.93 11.49", "H 5.02 8.80 10.15", "H 0.02 8.81 10.14", "H 2.52 8.77 10.14", "H 2.52 3.75 10.13", "H 10.05 3.76 10.12", "H 5.03 3.76 10.12", "H 7.55 3.67 10.12", "H 5.02 6.31 10.12", "H 0.00 6.30 10.11", "H 7.54 1.40 10.11", "H 2.52 1.28 10.10", "H 10.05 1.28 10.10", "H 5.04 1.28 10.10", "H 7.54 8.31 10.08", "H 7.55 6.84 10.05", "C 7.55 8.92 9.20", "C 7.55 6.22 9.17", "C 5.03 8.39 9.13", "C 10.06 8.39 9.13", "C 2.52 3.34 9.12", "C 5.03 6.75 9.12", "C 10.06 6.75 9.12", "C 10.06 3.34 9.12", "C 2.52 8.38 9.11", "C 5.03 3.34 9.11", "C 2.52 1.72 9.10", "C 5.03 1.72 9.10", "C 10.06 1.72 9.10", "C 7.55 3.32 9.09", "C 7.55 1.75 9.07", "C 2.52 6.78 9.05", "C 6.29 8.79 8.33", "C 8.80 8.79 8.33", "C 1.25 8.74 8.32", "C 3.78 8.74 8.32", "C 1.26 3.70 8.31", "C 3.77 3.70 8.31", "C 6.29 6.35 8.31", "C 8.80 6.35 8.31", "C 6.28 3.70 8.30", "C 8.81 3.70 8.30", "C 3.78 6.39 8.29", "C 1.25 6.39 8.29", "C 1.26 1.37 8.29", "C 3.77 1.37 8.29", "C 8.81 1.38 8.27", "C 6.28 1.38 8.27", "C 3.77 5.03 7.49", "C 1.26 5.03 7.49", "C 3.77 0.01 7.49", "C 1.26 0.01 7.49", "C 6.27 0.02 7.47", "C 8.82 0.02 7.47", "C 6.27 5.02 7.47", "C 8.83 5.02 7.47", "C 6.33 7.59 7.37", "C 8.76 7.59 7.37", "C 1.26 7.59 7.31", "C 3.78 7.59 7.31", "C 1.26 2.56 7.30", "C 3.77 2.56 7.30", "C 6.28 2.56 7.30", "C 8.81 2.56 7.30", "C 2.52 5.04 6.57", "C 2.52 0.01 6.57", "C 7.55 0.01 6.56", "C 7.55 5.03 6.56", "C 5.03 0.01 6.56", "C 0.00 0.01 6.56", "C 5.03 5.03 6.56", "C 0.01 5.03 6.56", "C 10.04 7.58 6.48", "C 5.05 7.58 6.48", "C 7.55 7.58 6.48", "C 2.52 7.59 6.46", "C 2.52 2.56 6.45", "C 7.55 2.56 6.45", "C 0.00 2.55 6.45", "C 5.03 2.56 6.45"]}, "run_times": ["r²SCAN+rVV10 relaxation of the starting surface in our DFT code, with other functionals' single points (160 atoms): 915 s on 16 vCPUs (Intel Xeon).", "r²SCAN+rVV10 relaxations of a gas in our DFT code, with other functionals' single points, 3 runs (2 to 3 atoms): 404 to 1,851 s each on 8 vCPUs (AMD EPYC).", "relaxations with the treatment undone, on the learned potential PET-MAD-S (1.6): 56 s on 16 vCPUs (Intel Xeon 6975P-C).", "r²SCAN+rVV10 relaxations of the surfaces that products leave behind, in our DFT code, with other functionals' single points, 3 runs (158 to 169 atoms): 2,747 to 6,052 s each on 16 vCPUs (AMD EPYC 9755, Intel Xeon).", "HSE06 single points in our DFT code, from r²SCAN+rVV10's states, 2 runs (158 to 169 atoms): 101 to 249 s each on one H100.", "a look for atoms to remove, on the learned potential PET-MAD-S (1.6), 2 runs: 74 to 134 s each on 16 vCPUs (AMD EPYC 9755, Intel Xeon).", "basin hopping on the learned potentials PET-MAD-XS and PET-MAD-S (1.6), 3 runs (172 atoms): 6,655 to 12,783 s each on 16 vCPUs (AMD EPYC, Intel Xeon).", "random changes to structures, with no calculation: 21 s on 4 vCPUs (AMD EPYC).", "relaxations with a learned potential, and not DFT, 4 runs (172 atoms): 3 to 74 s each on one shared H100.", "r²SCAN+rVV10 relaxations of a coverage's candidates in our DFT code, with other functionals' single points, 3 runs (172 atoms): 1,421 to 6,844 s each on 16 vCPUs (AMD EPYC 9755, Intel Xeon, Intel Xeon 6975P-C)."]}